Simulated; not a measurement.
{"formula": "Sr2RhIr3As4", "space_group": "P-4m2", "property": "relaxed structure and formation energy", "method": {"name": "r²SCAN", "program": "dft", "known_error": "On compounds other than oxides and halides in our tests, it missed measured formation enthalpies by 0.06 eV per atom and volumes by 1.6% on average. Its competing phases and elements may have used any of our builds. Put on one zero, their energies agreed within 0.13 meV per atom in nine of ten, but about one magnetic run in fifty ended in another state."}, "notes": ["A learned potential took the relaxation's first steps, and DFT finished it. No distortion of lower symmetry was looked for, except any that an order of spins or orbitals brings, so the crystal may be unstable against one.", "The values with spin–orbit coupling rest on a further run, with no atom moved and the spins started along c. All the others leave it out.", "The hull is built from a list of measured and predicted phases of these elements, in the same method. Most of those were relaxed by a learned potential and then loosely by DFT, which in a few left the potential's cell as it was.", "In our tests the cohesive energies of 22 transition metals missed by 0.4 eV per atom on average, and a compound carries its elements' errors in proportion.", "The states at the Fermi level are averaged over about 0.1 eV.", "A label such as Ir1 counts that element's sites, in the structure's order.", "The formation energy is relative to fcc Sr (ferromagnetic in r²SCAN, unlike the real metal; the moments lower that metal by about 8 meV per Sr atom), fcc Rh, fcc Ir and black As (not its usual form).", "Our list of phases has no other structure of this formula, so none was compared."], "caution": "Some of these results are doubtful; see the notes after them.", "structure": {"cell": {"a": 4.357, "c": 9.911}, "sites": [["Sr", "2g", 0, 0.5, 0.257], ["Rh", "1a", 0, 0, 0], ["Ir", "1b", 0.5, 0.5, 0], ["Ir", "2g", 0, 0.5, 0.6159], ["As", "1c", 0.5, 0.5, 0.5], ["As", "1d", 0, 0, 0.5], ["As", "2g", 0, 0.5, 0.867]], "relaxed_in": "r²SCAN", "before_relaxation": {"source": "a calculated one from the Alexandria database", "space_group": "P-4m2", "cell": {"a": 4.365, "c": 10.099}, "sites": [["Sr", "2g", 0, 0.5, 0.2563], ["Rh", "1a", 0, 0, 0], ["Ir", "1b", 0.5, 0.5, 0], ["Ir", "2g", 0, 0.5, 0.6198], ["As", "1c", 0.5, 0.5, 0.5], ["As", "1d", 0, 0, 0.5], ["As", "2g", 0, 0.5, 0.8666]]}}, "values": {"formation_energy_eV_per_atom": -0.723, "energy_above_hull_meV_per_atom": 43, "cohesive_energy_eV_per_atom": 4.91, "band_gap_eV": 0.0, "states_at_fermi_level_per_eV_per_atom": 0.42, "unenhanced_sommerfeld_coefficient_mJ_per_K2_per_mol_of_atoms": 1.0, "density_g_per_cm3": 10.19, "volume_Å3_per_atom": 18.81, "magnetic_order": "ferromagnetic", "kind_of_order_is_decided_in_this_method": false, "net_moment_μB_per_formula_unit": 0.35, "formation_energy_with_spin_orbit_eV_per_atom": -0.715, "band_gap_with_spin_orbit_eV": 0.0, "states_at_fermi_level_with_spin_orbit_per_eV_per_atom": 0.43, "dimensions_of_bonding": 3, "is_polar": false, "nearest_neighbours_Å": {"Ir–As": 2.46, "Rh–As": 2.55, "Sr–As": 3.25}, "neighbours": {"Sr": "8 As (4 at 3.25 and 4 at 3.32 Å) and 6 Ir (4 at 3.33 and 2 at 3.35 Å) [1 more As at 3.87 Å]", "Rh": "4 As at 2.55 Å and 4 Ir at 3.08 Å [RhAs₄ tetrahedron, angles 106 to 118°]", "Ir1": "4 As at 2.55 Å and 4 Rh at 3.08 Å [IrAs₄ tetrahedron, angles 106 to 118°]", "Ir2": "5 As (4 at 2.46 and 1 at 2.49 Å) [distorted IrAs₅ square pyramid]", "As1 and As2": "4 Ir at 2.46 Å and 4 Sr at 3.25 Å", "As3": "3 Ir (1 at 2.49 and 2 at 2.55 Å), 2 Rh at 2.55 Å and 4 Sr at 3.32 Å"}, "shortest_distances_of_other_pairs_Å": {"Sr–Rh": 3.35, "Ir–Ir": 3.84}, "lowest_mixture_of_other_formulas": [{"formula": "SrIr2As2", "space_group": "P3_221", "share_of_atoms": 0.75, "formation_energy_eV_per_atom": -0.725, "structure_is_by_analogy": true}, {"formula": "SrRh2As2", "space_group": "I4/mmm", "share_of_atoms": 0.25, "formation_energy_eV_per_atom": -0.89, "structure_is_from": "the Materials Project"}], "energy_above_that_mixture_meV_per_atom": 43}, "notes_on_the_results": {"notes": ["Through its 8 As, Sr shares faces with 4 Sr and 5 Ir, edges with 4 Sr, 2 Rh and 2 Ir, and corners with 4 Sr, 4 Rh and 8 Ir. Through its 4 As, Rh shares edges with 4 Sr and 4 Ir, and corners with 8 Sr, 4 Rh (Rh–As–Rh 118°) and 4 Ir. Through its 4 As, Ir1 shares edges with 4 Sr and 4 Rh, and corners with 8 Sr and 8 Ir (Ir–As–Ir 118 to 121°). Through its 5 As, Ir2 shares faces with 5 Sr, edges with 4 Ir, and corners with 4 Sr, 2 Rh and 6 Ir (Ir–As–Ir 121 to 124°).", "The magnetic order is undecided, since the lowest states are too close to rank with confidence. DFT often gives a metal weak moments that the real one lacks, so this one's may not be real."]}, "run_times": {"relaxation_and_ground_state": ["The learned potential PET-MAD, first guess at the structure, which DFT may not use (10 atoms): 16 s on 4 vCPUs (AMD EPYC).", "r²SCAN single point, 10 runs (10 atoms): from 12 s (192 k-points, light settings) to 31 s (64 k-points, spin-polarised) on 4 vCPUs (AMD EPYC), summing to 3.8 min.", "r²SCAN single point, 9 runs (spin-polarised): from 19 s (10 atoms, 486 k-points) to 47 s (20 atoms, 256 k-points) on 16 vCPUs (AMD EPYC), summing to 4.3 min.", "r²SCAN relaxation, 2 runs (10 atoms, 196 k-points): 26 s (4 steps) and 33 s (5 steps) on 4 vCPUs (AMD EPYC).", "r²SCAN relaxation, 4 runs: from 17 s (10 atoms, 512 k-points, 3 steps) to 56 s (20 atoms, 256 k-points, spin-polarised, 3 steps) on 16 vCPUs (AMD EPYC), summing to 2.0 min.", "r²SCAN single point with band energies (10 atoms, 512 k-points, bands at 126 k-points, spin-polarised): 36 s on 16 vCPUs (AMD EPYC).", "r²SCAN single point with density of states (10 atoms, 147 k-points, 1,176-point k-mesh for the density of states, spin-polarised): 30 s on 16 vCPUs (AMD EPYC).", "r²SCAN+SOC single point with density of states (10 atoms, 147 k-points, 1,176-point k-mesh for the density of states): 58 s on 16 vCPUs (AMD EPYC).", "Together these used 2.6 vCPU-hours."]}}